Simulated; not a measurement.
{"material": "amorphous SiO₂/largely crystalline HfO₂ with an oxide layer of Pm, at 10.9×10¹⁴ cations/cm²", "family": "thinner and thicker dipole layers between amorphous silica and largely crystalline hafnia", "design": {"dopant": "Pm", "codopant": null, "share": 50, "cations": 12}, "added_cations_1e14_per_cm2": {"Pm": 10.88}, "method": "Learned potentials made this structure. NEP89 quenched the two films, and PET-MAD relaxed them, and then, with every mass set to 25 u, melted the middle of the stack at 5000 K, held it at 3200 K for 4.5 ps, cooled it to 1400 K in 9 ps and then to 100 K, and relaxed it. r²SCAN in our DFT code at 500 eV (PAW, Γ point, dipole correction) then relaxed it for up to 12 steps, towards 0.12 eV/Å. Atoms tagged 0 stayed where the potentials put them, and those tagged 2 moved as one body. The undoped stacks' and crystalline oxides' values were calculated beforehand in our DFT code, with the same PAW files. A threshold shift is the vacuum step of a blank, which is the same stack with a layer of HfO₂, less this stack's. The learned potential is poor for open 4f shells, so it melted La in place of Pm, and only the DFT relaxation tells the two apart. There Pm is trivalent, with its 4f electrons held in the core, so their levels are left out of the gap. The blank's layer has as many cations as this one. What HSE06 adds to the blank is taken from a blank with eight. No cell was tested for whether bonds still join the silica to the hafnia.", "check_against_measurements": "At this dose the method failed its check. With La, Al and Y, mean shifts from the blank were 0.37 V off, where predicting no shift gives 0.29, though the three came out in the measured order. From the stack with no layer, which wasn't the check's zero, they were 0.20 V off. The measured values were interpolated or scaled from other doses, and the other elements and quantities are unchecked at this one. No measured shift was compared for Pm.", "limits": "There is no silicon channel, gate metal or fixed charge, and the layer was put at the interface by hand. The potentials have no explicit long-range electrostatics. PET-MAD's energies favour large dipoles more than r²SCAN's do, so it probably exaggerates differences between layers. The slab's free faces can set its gap. The melt's height is fixed by an assumed volume for each oxide, which the added thickness mostly repeats.", "note": "This is one small glass. Its step scatters from glass to glass by 0.6 to 1.2 V, depending on the layer, so only the mean of many is a prediction. A state's shares are as our DFT code divides it among the atoms, and another division would give other shares.", "caution": "Some of these results are doubtful; see the notes after them.", "zero_of_the_shifts": "The blank only adds HfO₂ to HfO₂, which should shift nothing, yet its vacuum step lies 0.41 ± 0.05 V from that of the stack with no layer, for an unknown cause. So the zero of these shifts is unsure by about that much, and those from the blank were mostly more negative than the measured ones.", "threshold_shift_of_all_cells_V": {"mean": -0.833, "standard_error": 0.078, "cells": 128, "mean_from_the_stack_with_no_layer": -0.423}, "r2SCAN": {"vacuum_step_hafnia_less_silica_eV": -0.98, "slab_gap_eV": 3.79, "highest_filled_state_shares": {"O": 0.96, "Si": 0.0, "Hf": 0.0, "Pm": 0.03}, "lowest_empty_state_shares": {"O": 0.39, "Si": 0.0, "Hf": 0.6, "Pm": 0.0}, "threshold_shift_V": -0.545, "largest_force_left_eV_per_angstrom": 0.103, "dopants": {"Pm": {"effective_coordination_number": 5.41, "oxygen_bond_angstrom": 2.382, "share_of_its_oxygens_on_Si": 0.56, "share_of_its_oxygens_on_Hf": 0.36}}, "Si_O_Si_bridges": 38, "oxygens_on_one_Si": 20, "O_O_bonds": 0}, "structure_from_the_learned_potentials": {"cell_angstrom": [10.5, 10.5, 31.0], "elements": "O O Si Si O O O O O Si O O O Si Si Si O O Si O Si O O Si O Si O Si O O O O O O O Si Si O Si O Si Si Si O O O Si Si O Si O O O O Si O O Si O O O O O O Si O O O O O Si O Hf O O O O Hf Hf Hf O O O O O Hf O Hf O Hf O O O O Hf Hf O O Hf O O O Hf Hf Hf O O O O Hf O O Hf O O Hf Hf O O O O O O O O Hf O Hf O O O O Hf O O O Hf Hf O Hf O O Hf O O Pm Pm Pm O Pm O O Pm O O Pm O O Pm O Pm O O Pm Pm Pm O Pm O O O O O O", "tags": "010111000101001111101011001110110110000000100001010000011011101101010011221212221111212121112222121211121222112221121122122111121112122122211212111111111111111111111111111111", "positions_angstrom": [[4.548, 9.423, 6.44], [9.724, 3.679, 9.517], [1.286, 8.733, 9.049], [0.775, 0.903, 10.063], [4.081, 3.151, 10.796], [3.888, 0.442, 10.553], [8.358, 1.677, 8.61], [8.595, 7.397, 7.903], [8.01, 4.345, 7.715], [4.205, 7.026, 10.301], [7.079, 8.586, 5.95], [0.066, 9.018, 12.399], [4.397, 6.359, 8.826], [4.321, 5.8, 7.33], [4.213, 7.479, 16.854], [9.41, 9.719, 11.512], [8.81, 6.074, 10.146], [5.098, 4.082, 13.341], [9.713, 2.755, 14.721], [0.946, 1.65, 8.592], [9.325, 7.383, 9.379], [2.76, 8.645, 8.361], [6.037, 1.581, 9.87], [1.533, 1.78, 12.859], [8.089, 6.135, 5.724], [7.242, 4.876, 6.37], [6.312, 1.98, 19.873], [4.376, 1.869, 9.935], [1.438, 9.891, 10.169], [6.336, 0.711, 5.468], [4.002, 9.148, 12.665], [8.092, 4.027, 11.677], [6.229, 2.314, 7.507], [10.179, 4.259, 15.194], [10.034, 1.636, 15.846], [0.662, 1.818, 6.981], [0.393, 9.435, 6.374], [3.767, 2.085, 8.442], [6.037, 2.273, 5.91], [2.039, 2.406, 6.405], [8.977, 3.139, 8.179], [6.831, 1.205, 8.508], [4.703, 9.756, 11.324], [0.237, 0.528, 6.075], [6.647, 10.227, 7.887], [4.456, 2.57, 5.769], [3.451, 2.866, 7.024], [4.148, 2.892, 13.97], [1.895, 8.942, 5.932], [9.288, 4.644, 10.795], [9.952, 2.892, 6.896], [6.951, 3.549, 5.398], [3.434, 4.455, 7.306], [9.718, 8.455, 5.781], [8.378, 7.651, 6.316], [0.124, 4.921, 11.668], [0.094, 2.296, 13.392], [3.227, 8.516, 6.787], [2.632, 2.991, 13.196], [1.472, 1.872, 11.193], [8.936, 8.671, 10.32], [3.613, 6.975, 6.46], [4.844, 5.919, 11.361], [3.145, 5.852, 13.348], [6.135, 9.835, 6.389], [3.742, 3.083, 15.519], [0.512, 7.299, 9.225], [2.661, 7.071, 10.786], [0.296, 9.447, 7.987], [5.799, 5.492, 6.764], [4.733, 5.669, 12.996], [4.935, 8.461, 10.332], [1.488, 0.134, 24.072], [5.322, 8.888, 23.593], [9.346, 7.436, 21.416], [0.119, 0.137, 25.545], [1.399, 7.135, 21.868], [9.324, 1.883, 25.173], [1.487, 7.134, 24.071], [9.324, 8.882, 25.175], [3.826, 5.941, 16.462], [6.382, 0.178, 22.05], [3.731, 2.699, 18.616], [4.194, 0.112, 20.662], [5.368, 7.136, 25.551], [7.72, 6.947, 20.312], [8.179, 0.133, 25.601], [5.001, 5.3, 21.358], [2.599, 1.884, 23.789], [0.032, 5.57, 21.486], [3.92, 3.492, 21.343], [4.821, 0.089, 17.534], [0.12, 7.136, 25.546], [8.179, 3.634, 25.599], [4.072, 8.882, 25.176], [6.736, 7.134, 24.077], [5.678, 7.348, 17.52], [0.072, 5.389, 23.588], [3.53, 0.765, 18.814], [7.847, 1.884, 23.789], [6.652, 8.711, 20.009], [6.364, 5.319, 19.876], [7.666, 3.437, 20.092], [1.487, 3.634, 24.072], [5.376, 8.995, 21.461], [8.179, 7.133, 25.602], [5.368, 0.135, 25.55], [7.848, 5.385, 23.788], [1.153, 3.652, 17.951], [5.229, 1.852, 21.469], [7.85, 8.883, 23.789], [5.368, 3.635, 25.551], [4.071, 5.383, 25.177], [9.838, 9.619, 17.3], [1.041, 3.703, 21.771], [4.072, 1.882, 25.178], [1.069, 8.606, 17.352], [6.431, 7.048, 21.98], [0.073, 8.888, 23.589], [5.321, 5.388, 23.594], [4.048, 7.385, 21.184], [0.119, 3.635, 25.544], [2.927, 3.634, 25.599], [7.383, 9.872, 15.551], [1.367, 0.037, 22.038], [0.278, 1.676, 21.426], [6.483, 3.653, 21.928], [6.737, 0.133, 24.078], [3.102, 7.936, 18.031], [9.419, 2.526, 20.218], [8.885, 5.148, 20.453], [2.927, 0.133, 25.6], [2.538, 7.07, 19.926], [0.072, 1.888, 23.587], [2.601, 8.884, 23.785], [1.651, 1.75, 19.941], [9.324, 5.383, 25.174], [6.736, 3.634, 24.077], [5.321, 1.889, 23.593], [2.343, 3.718, 19.701], [1.116, 8.539, 19.578], [2.926, 7.133, 25.599], [0.183, 8.991, 21.342], [2.599, 5.384, 23.787], [1.957, 0.423, 13.553], [6.443, 8.798, 13.8], [7.058, 1.906, 12.386], [2.043, 8.18, 13.096], [2.007, 0.163, 17.598], [8.16, 5.499, 13.943], [1.146, 5.55, 19.817], [7.555, 5.427, 16.122], [5.836, 4.837, 17.392], [4.257, 8.472, 15.564], [9.796, 0.598, 10.659], [2.312, 4.638, 11.186], [5.9, 6.498, 13.688], [8.176, 2.797, 14.243], [9.426, 5.365, 17.583], [3.677, 5.368, 19.643], [10.412, 1.374, 18.129], [9.776, 0.045, 20.578], [0.756, 6.676, 16.935], [3.459, 0.138, 15.494], [9.616, 9.774, 14.776], [7.084, 9.252, 17.704], [4.927, 1.51, 13.77], [1.986, 4.66, 15.97], [6.12, 10.256, 11.846], [1.434, 8.974, 15.4], [8.516, 7.71, 14.085], [8.432, 10.331, 12.661], [8.362, 7.238, 18.476], [7.822, 3.691, 18.162]]}, "structure_after_r2SCAN": {"cell_angstrom": [10.5, 10.5, 31.0], "elements": "O O Si Si O O O O O Si O O O Si Si Si O O Si O Si O O Si O Si O Si O O O O O O O Si Si O Si O Si Si Si O O O Si Si O Si O O O O Si O O Si O O O O O O Si O O O O O Si O Hf O O O O Hf Hf Hf O O O O O Hf O Hf O Hf O O O O Hf Hf O O Hf O O O Hf Hf Hf O O O O Hf O O Hf O O Hf Hf O O O O O O O O Hf O Hf O O O O Hf O O O Hf Hf O Hf O O Hf O O Pm Pm Pm O Pm O O Pm O O Pm O O Pm O Pm O O Pm Pm Pm O Pm O O O O O O", "tags": "010111000101001111101011001110110110000000100001010000011011101101010011221212221111212121112222121211121222112221121122122111121112122122211212111111111111111111111111111111", "positions_angstrom": [[4.548, 9.423, 6.44], [9.767, 3.673, 9.483], [1.286, 8.733, 9.049], [0.819, 0.901, 10.042], [4.036, 3.201, 10.751], [3.959, 0.463, 10.567], [8.358, 1.677, 8.61], [8.595, 7.397, 7.903], [8.01, 4.345, 7.715], [4.213, 7.003, 10.29], [7.079, 8.586, 5.95], [0.177, 9.047, 12.324], [4.397, 6.359, 8.826], [4.321, 5.8, 7.33], [4.468, 7.228, 16.468], [9.486, 9.71, 11.462], [8.838, 6.046, 10.15], [5.139, 4.042, 13.278], [9.757, 2.625, 14.576], [0.946, 1.65, 8.592], [9.332, 7.36, 9.377], [2.76, 8.645, 8.361], [6.058, 1.642, 9.876], [1.61, 1.75, 12.792], [8.089, 6.135, 5.724], [7.242, 4.876, 6.37], [6.686, 1.704, 19.468], [4.387, 1.906, 9.936], [1.489, 9.892, 10.154], [6.336, 0.711, 5.468], [4.114, 9.206, 12.686], [8.141, 3.959, 11.628], [6.229, 2.314, 7.507], [10.313, 4.104, 15.046], [10.05, 1.438, 15.635], [0.662, 1.818, 6.981], [0.393, 9.435, 6.374], [3.767, 2.085, 8.442], [6.037, 2.273, 5.91], [2.039, 2.406, 6.405], [8.977, 3.139, 8.179], [6.831, 1.205, 8.508], [4.785, 9.767, 11.308], [0.237, 0.528, 6.075], [6.647, 10.227, 7.887], [4.456, 2.57, 5.769], [3.451, 2.866, 7.024], [4.242, 2.797, 13.852], [1.895, 8.942, 5.932], [9.342, 4.605, 10.768], [9.952, 2.892, 6.896], [6.951, 3.549, 5.398], [3.434, 4.455, 7.306], [9.718, 8.455, 5.781], [8.378, 7.651, 6.316], [0.178, 4.877, 11.64], [0.129, 2.197, 13.238], [3.227, 8.516, 6.787], [2.67, 3.004, 13.164], [1.56, 1.858, 11.139], [8.951, 8.655, 10.313], [3.613, 6.975, 6.46], [4.881, 5.896, 11.312], [3.225, 5.848, 13.282], [6.135, 9.835, 6.389], [3.869, 2.84, 15.406], [0.512, 7.299, 9.225], [2.67, 7.017, 10.786], [0.296, 9.447, 7.987], [5.799, 5.492, 6.764], [4.829, 5.629, 12.944], [4.899, 8.456, 10.32], [1.8, -0.106, 23.627], [5.635, 8.648, 23.147], [9.672, 7.185, 20.985], [0.432, -0.103, 25.099], [1.721, 6.896, 21.433], [9.637, 1.643, 24.727], [1.799, 6.894, 23.625], [9.637, 8.642, 24.729], [4.089, 5.681, 16.109], [6.694, -0.054, 21.616], [4.131, 2.446, 18.311], [4.514, -0.135, 20.225], [5.68, 6.897, 25.106], [8.042, 6.718, 19.883], [8.492, -0.107, 25.155], [5.329, 5.072, 20.931], [2.912, 1.644, 23.343], [0.354, 5.338, 21.03], [4.251, 3.279, 20.96], [5.121, -0.182, 17.136], [0.433, 6.896, 25.1], [8.492, 3.394, 25.154], [4.384, 8.642, 24.73], [7.049, 6.894, 23.632], [5.91, 7.104, 17.195], [0.385, 5.149, 23.142], [3.837, 0.517, 18.389], [8.16, 1.644, 23.343], [7.003, 8.505, 19.61], [6.684, 5.096, 19.44], [8.01, 3.178, 19.638], [1.8, 3.394, 23.626], [5.691, 8.774, 21.02], [8.491, 6.893, 25.156], [5.68, -0.104, 25.104], [8.161, 5.145, 23.342], [1.484, 3.367, 17.561], [5.551, 1.623, 21.014], [8.163, 8.643, 23.343], [5.681, 3.396, 25.106], [4.384, 5.143, 24.732], [10.092, 9.4, 16.968], [1.349, 3.456, 21.334], [4.385, 1.642, 24.732], [1.295, 8.33, 16.984], [6.754, 6.805, 21.542], [0.385, 8.648, 23.143], [5.634, 5.148, 23.148], [4.374, 7.155, 20.748], [0.432, 3.395, 25.098], [3.239, 3.394, 25.154], [7.563, 9.684, 15.26], [1.674, -0.205, 21.598], [0.606, 1.436, 20.976], [6.825, 3.42, 21.484], [7.049, -0.107, 23.632], [3.348, 7.697, 17.619], [9.771, 2.269, 19.714], [9.235, 4.919, 19.942], [3.24, -0.107, 25.154], [2.863, 6.824, 19.503], [0.385, 1.648, 23.141], [2.913, 8.644, 23.339], [1.991, 1.489, 19.517], [9.636, 5.144, 24.728], [7.048, 3.394, 23.632], [5.633, 1.649, 23.148], [2.674, 3.464, 19.293], [1.427, 8.296, 19.167], [3.239, 6.893, 25.153], [0.493, 8.755, 20.904], [2.912, 5.144, 23.341], [2.095, 0.424, 13.494], [6.704, 8.647, 13.536], [7.167, 1.803, 12.327], [2.156, 8.154, 12.886], [2.3, -0.054, 17.15], [8.262, 5.393, 13.746], [1.496, 5.305, 19.401], [7.748, 5.306, 15.86], [6.054, 4.673, 17.13], [4.527, 8.255, 15.218], [9.834, 0.59, 10.608], [2.387, 4.651, 11.317], [6.081, 6.404, 13.548], [8.222, 2.739, 14.113], [9.59, 5.135, 17.198], [4.019, 5.126, 19.212], [10.78, 1.099, 17.762], [10.122, -0.193, 20.101], [0.986, 6.4, 16.604], [3.741, -0.115, 15.123], [9.777, 9.613, 14.581], [7.308, 8.932, 17.332], [5.05, 1.46, 13.501], [2.165, 4.483, 15.7], [6.267, 10.174, 11.72], [1.611, 8.714, 15.036], [8.705, 7.579, 13.798], [8.52, 10.312, 12.626], [8.644, 7.035, 18.045], [8.044, 3.464, 17.738]]}, "notes_on_the_results": {"known_limit": "Where our DFT code holds a lanthanide's 4f shell in the core, it uses pslibrary's PAW files with an added f projector. That projector was set by agreement with VASP, so a repeat in VASP isn't wholly independent. "}, "run_times": ["melt and quench of 2 cells with the learned potential PET-MAD, 64 runs (174 atoms): 4,081 to 6,000 s each on 4 vCPUs (AMD EPYC).", "r²SCAN relaxation in our DFT code, 128 runs (174 atoms): 169 to 997 s each on 16 vCPUs (AMD EPYC, Intel Xeon).", "HSE06 single point in our DFT code, 4 runs (174 atoms): 548 to 1,548 s each on 16 vCPUs (AMD EPYC, Intel Xeon)."]}